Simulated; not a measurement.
{"material": "amorphous SiO₂/largely crystalline HfO₂ with an oxide layer of 75% Rb and 25% Y", "family": "dipole layers between amorphous silica and largely crystalline hafnia", "design": {"dopant": "Rb", "codopant": "Y", "share": 25}, "added_cations_1e14_per_cm2": {"Rb": 5.44, "Y": 1.81}, "method": "Learned potentials made this structure. NEP89 quenched the two films, and PET-MAD relaxed them, and then, with every mass set to 25 u, melted the middle of the stack at 5000 K, held it at 3200 K for 4.5 ps, cooled it to 1400 K in 9 ps and then to 100 K, and relaxed it. r²SCAN at 500 eV (PAW, Γ point, dipole correction) then relaxed it for up to 12 steps, towards 0.12 eV/Å. Atoms tagged 0 stayed where the potentials put them, and those tagged 2 moved as one body. The undoped stacks' and crystalline oxides' values were calculated beforehand in the DFT code, with the same PAW files. A threshold shift is the vacuum step of a blank, which is the same stack with a layer of HfO₂, less this stack's.", "check_against_measurements": "This method missed its check: for six elements, differences between mean shifts were 0.32 V off, where 0.25 was allowed and predicting no change gives 0.44. That supports a large change's direction, and not its size. The other quantities are unchecked. No measured shift was compared for Rb. Measured with Y alone, in other stacks: −0.14 V for 0.1 nm of its oxide, and −0.22 V for 0.7 nm (Zheng et al., IEEE Transactions on Electron Devices, 2022).", "limits": "There is no silicon channel, gate metal or fixed charge, and the layer was put at the interface by hand. The potentials have no explicit long-range electrostatics. PET-MAD's energies favour large dipoles more than r²SCAN's do, so it probably exaggerates differences between layers. The slab's free faces can set its gap. The melt's height is fixed by an assumed volume for each oxide, which the added thickness mostly repeats.", "note": "This is one small glass. Its step scatters from glass to glass by 0.6 to 1.2 V, depending on the layer, so only the mean of many is a prediction. A state's shares are as the DFT code divides it among the atoms, and another division would give other shares.", "zero_of_the_shifts": "The blank only adds HfO₂ to HfO₂, which should shift nothing, yet its vacuum step lies 0.26 ± 0.05 V from that of the stack with no layer, for an unknown cause. So the zero of these shifts is unsure by about that much, and those from the blank were mostly more negative than the measured ones.", "threshold_shift_of_all_cells_V": {"mean": -1.668, "standard_error": 0.107, "cells": 122, "mean_from_the_stack_with_no_layer": -1.406}, "r2SCAN": {"vacuum_step_hafnia_less_silica_eV": -0.921, "slab_gap_eV": 3.451, "highest_filled_state_shares": {"O": 0.94, "Si": 0.04, "Hf": 0.0, "Y": 0.0, "Rb": 0.02}, "lowest_empty_state_shares": {"O": 0.39, "Si": 0.0, "Hf": 0.61, "Y": 0.0, "Rb": 0.0}, "threshold_shift_V": -0.672, "largest_force_left_eV_per_angstrom": 0.083, "dopants": {"Rb": {"effective_coordination_number": 5.72, "oxygen_bond_angstrom": 2.909, "share_of_its_oxygens_on_Si": 0.63, "share_of_its_oxygens_on_Hf": 0.47}, "Y": {"effective_coordination_number": 4.24, "oxygen_bond_angstrom": 2.167, "share_of_its_oxygens_on_Si": 0.29, "share_of_its_oxygens_on_Hf": 0.57}}, "Si_O_Si_bridges": 44, "oxygens_on_one_Si": 8, "O_O_bonds": 0}, "structure_from_the_learned_potentials": {"cell_angstrom": [10.5, 10.5, 29.0], "elements": "O O O Si O Si O Si O O O Si Si O Si O Si O O Si O O O Si Si O O O Si Si O Si O Si O Si O Si O Si O O Si O Si O O O O Si O O O O O O O O O O Si O Si O Si O O O O O Si O O O O O Hf O Hf Hf Hf Hf O O O O Hf O O Hf O O Hf O O Hf O O Hf O O O Hf O O O O Hf O Hf Hf O O O Hf O Hf O Hf O Hf O O Hf O O O O O O O O O O Hf Hf O Hf O Hf O O Hf O Y O O Rb Rb O O Rb O O Rb Rb Y Rb", "tags": "00010110010111000001011011011100011010101001101101001010110000110101000111112111221121212222221222112111212122122211121211122221211211212212211211111111111111", "positions_angstrom": [[5.747, 2.725, 7.476], [1.735, 3.892, 5.507], [0.318, 4.396, 7.654], [6.391, 2.989, 8.976], [6.294, 5.914, 7.336], [5.023, 4.36, 11.301], [1.575, 4.309, 10.434], [0.259, 4.372, 6.026], [9.318, 0.576, 5.246], [8.794, 8.461, 11.756], [5.131, 6.697, 5.24], [10.396, 8.802, 11.566], [0.483, 4.753, 9.264], [1.991, 5.242, 15.991], [8.843, 1.992, 5.906], [10.344, 5.91, 5.623], [7.461, 5.685, 8.438], [9.013, 8.357, 5.886], [1.593, 8.544, 7.61], [7.705, 8.199, 12.981], [6.5, 4.325, 5.285], [5.317, 8.536, 9.871], [1.374, 2.208, 12.053], [5.953, 2.95, 5.887], [1.298, 7.95, 9.126], [0.776, 7.786, 12.366], [3.918, 0.04, 8.472], [1.63, 4.472, 13.308], [2.028, 3.688, 11.901], [4.06, 8.853, 8.87], [9.634, 3.344, 5.416], [9.035, 6.769, 6.088], [1.346, 0.962, 8.278], [1.299, 4.223, 14.914], [6.211, 4.166, 12.339], [6.416, 5.857, 5.707], [0.206, 8.807, 9.93], [2.049, 9.017, 6.127], [7.419, 2.062, 9.915], [10.226, 0.905, 8.309], [7.154, 6.54, 9.774], [4.352, 7.884, 7.579], [3.193, 3.701, 6.235], [0.795, 6.372, 9.189], [5.916, 7.182, 10.648], [0.735, 9.336, 5.27], [2.795, 8.278, 9.721], [4.866, 5.934, 10.822], [9.304, 1.963, 7.475], [8.982, 2.474, 10.373], [8.743, 6.346, 7.66], [9.842, 10.011, 7.582], [1.738, 2.832, 15.676], [4.4, 3.028, 5.322], [6.364, 7.726, 12.086], [3.531, 5.275, 6.716], [5.185, 3.433, 9.93], [3.637, 3.741, 11.91], [7.236, 1.981, 5.571], [2.794, 10.474, 6.234], [9.833, 9.723, 5.982], [7.792, 6.409, 5.132], [0.04, 1.373, 12.558], [9.673, 3.939, 9.953], [3.943, 6.858, 6.342], [9.839, 1.226, 9.812], [7.516, 4.09, 8.755], [9.22, 2.259, 11.983], [2.828, 7.73, 5.529], [3.059, 2.506, 7.358], [2.815, 0.906, 7.587], [7.37, 9.629, 13.649], [0.75, 10.425, 18.933], [3.884, 2.725, 17.933], [0.394, 2.614, 17.836], [7.129, 3.049, 18.066], [0.408, 5.656, 23.438], [5.796, 1.662, 14.347], [5.477, 4.162, 17.986], [0.235, 1.768, 19.656], [2.159, 8.321, 22.333], [7.407, 5.657, 23.438], [10.498, 1.273, 14.158], [4.052, 7.953, 18.126], [7.409, 6.909, 21.854], [7.486, 8.55, 18.288], [9.157, 8.32, 22.336], [5.55, 3.024, 20.216], [7.406, 4.185, 22.05], [5.655, 3.07, 22.34], [0.407, 9.436, 22.05], [9.156, 4.509, 23.865], [7.409, 0.405, 23.444], [7.405, 1.659, 21.862], [5.614, 8.126, 20.231], [0.408, 0.404, 23.444], [5.662, 9.758, 23.865], [2.158, 4.507, 23.867], [10.061, 2.131, 15.904], [2.147, 2.524, 20.107], [7.41, 9.438, 22.046], [5.703, 10.001, 16.606], [7.49, 7.08, 19.744], [9.29, 0.154, 16.647], [5.652, 1.701, 23.816], [8.919, 5.859, 19.26], [2.156, 6.949, 23.805], [0.21, 6.668, 19.664], [5.657, 6.952, 23.807], [3.906, 5.657, 23.436], [2.1, 3.985, 17.659], [3.904, 4.184, 22.047], [9.155, 9.756, 23.868], [9.159, 1.699, 23.816], [2.146, 9.039, 18.223], [9.214, 8.253, 20.25], [5.495, 9.456, 18.414], [2.155, 1.697, 23.818], [9.372, 9.562, 18.352], [5.655, 4.511, 23.862], [4.017, 1.68, 19.679], [6.0, 5.81, 19.127], [2.244, 9.163, 16.382], [2.155, 3.067, 22.342], [0.407, 6.908, 21.852], [3.908, 6.91, 21.852], [2.16, 9.755, 23.863], [10.189, 4.118, 15.083], [9.16, 6.95, 23.81], [8.866, 0.63, 19.45], [1.05, 5.11, 18.874], [0.407, 1.657, 21.86], [3.621, 5.148, 18.529], [0.233, 7.973, 18.089], [9.155, 3.069, 22.341], [4.076, 6.722, 19.67], [3.904, 1.658, 21.86], [5.66, 8.321, 22.333], [9.189, 2.97, 20.277], [3.91, 0.404, 23.443], [3.912, 9.437, 22.049], [5.938, 0.609, 19.468], [7.413, 2.042, 19.7], [0.407, 4.184, 22.05], [7.208, 0.382, 15.355], [3.575, 10.399, 18.891], [0.101, 10.371, 12.028], [5.809, 0.452, 11.749], [0.155, 8.666, 14.839], [8.125, 7.092, 14.039], [5.681, 4.658, 16.133], [9.58, 5.561, 12.404], [8.189, 2.435, 15.444], [2.194, 7.687, 20.05], [8.604, 5.861, 16.454], [3.461, 0.821, 15.383], [6.561, 3.54, 14.44], [4.047, 7.135, 15.364]]}, "structure_after_r2SCAN": {"cell_angstrom": [10.5, 10.5, 29.0], "elements": "O O O Si O Si O Si O O O Si Si O Si O Si O O Si O O O Si Si O O O Si Si O Si O Si O Si O Si O Si O O Si O Si O O O O Si O O O O O O O O O O Si O Si O Si O O O O O Si O O O O O Hf O Hf Hf Hf Hf O O O O Hf O O Hf O O Hf O O Hf O O Hf O O O Hf O O O O Hf O Hf Hf O O O Hf O Hf O Hf O Hf O O Hf O O O O O O O O O O Hf Hf O Hf O Hf O O Hf O Y O O Rb Rb O O Rb O O Rb Rb Y Rb", "tags": "00010110010111000001011011011100011010101001101101001010110000110101000111112111221121212222221222112111212122122211121211122221211211212212211211111111111111", "positions_angstrom": [[5.747, 2.725, 7.476], [1.735, 3.892, 5.507], [0.318, 4.396, 7.654], [6.372, 3.008, 8.972], [6.294, 5.914, 7.336], [4.966, 4.529, 11.162], [1.62, 4.34, 10.284], [0.259, 4.372, 6.026], [9.318, 0.576, 5.246], [8.728, 8.753, 11.726], [5.131, 6.697, 5.24], [10.358, 8.942, 11.55], [0.461, 4.805, 9.23], [1.485, 5.78, 15.693], [8.843, 1.992, 5.906], [10.344, 5.91, 5.623], [7.461, 5.685, 8.438], [9.013, 8.357, 5.886], [1.593, 8.544, 7.61], [7.559, 8.473, 12.885], [6.5, 4.325, 5.285], [5.337, 8.616, 9.798], [1.413, 2.346, 12.015], [5.953, 2.95, 5.887], [1.273, 7.993, 9.14], [0.672, 7.868, 12.342], [3.918, 0.04, 8.472], [1.496, 4.745, 13.077], [2.003, 3.853, 11.805], [4.043, 8.869, 8.848], [9.634, 3.344, 5.416], [9.035, 6.769, 6.088], [1.346, 0.962, 8.278], [0.983, 4.635, 14.648], [6.212, 4.494, 12.139], [6.416, 5.857, 5.707], [0.196, 8.895, 9.913], [2.049, 9.017, 6.127], [7.385, 2.081, 9.908], [10.226, 0.905, 8.309], [7.159, 6.569, 9.752], [4.352, 7.884, 7.579], [3.193, 3.701, 6.235], [0.726, 6.434, 9.179], [5.892, 7.253, 10.555], [0.735, 9.336, 5.27], [2.785, 8.294, 9.715], [4.759, 6.068, 10.606], [9.304, 1.963, 7.475], [8.959, 2.52, 10.328], [8.743, 6.346, 7.66], [9.842, 10.011, 7.582], [1.427, 3.328, 15.529], [4.4, 3.028, 5.322], [6.323, 7.767, 11.996], [3.531, 5.275, 6.716], [5.141, 3.498, 9.872], [3.618, 3.935, 11.868], [7.236, 1.981, 5.571], [2.794, 10.474, 6.234], [9.833, 9.723, 5.982], [7.792, 6.409, 5.132], [0.056, 1.512, 12.489], [9.665, 3.989, 9.924], [3.943, 6.858, 6.342], [9.82, 1.261, 9.793], [7.516, 4.09, 8.755], [9.223, 2.345, 11.921], [2.828, 7.73, 5.529], [3.059, 2.506, 7.358], [2.815, 0.906, 7.587], [7.038, 9.912, 13.395], [0.236, 11.105, 18.635], [3.445, 3.395, 17.594], [-0.168, 3.278, 17.499], [6.652, 3.789, 17.68], [-0.11, 6.4, 23.06], [5.491, 2.092, 13.976], [4.966, 4.862, 17.631], [-0.299, 2.445, 19.316], [1.641, 9.064, 21.955], [6.889, 6.4, 23.06], [10.437, 1.489, 14.077], [3.535, 8.642, 17.758], [6.891, 7.652, 21.476], [6.969, 9.266, 17.938], [8.639, 9.063, 21.958], [5.055, 3.752, 19.841], [6.888, 4.928, 21.672], [5.136, 3.813, 21.962], [-0.111, 10.179, 21.672], [8.638, 5.252, 23.487], [6.891, 1.148, 23.066], [6.887, 2.402, 21.484], [5.094, 8.85, 19.86], [-0.11, 1.147, 23.066], [5.144, 10.501, 23.487], [1.639, 5.25, 23.489], [9.726, 2.532, 15.616], [1.634, 3.279, 19.662], [6.892, 10.181, 21.669], [5.201, 10.635, 16.222], [6.962, 7.793, 19.371], [8.855, 0.655, 16.302], [5.134, 2.444, 23.438], [8.41, 6.561, 19.01], [1.638, 7.692, 23.427], [-0.282, 7.36, 19.321], [5.139, 7.695, 23.43], [3.388, 6.4, 23.058], [1.62, 4.571, 17.426], [3.386, 4.927, 21.67], [8.637, 10.499, 23.49], [8.641, 2.442, 23.438], [1.652, 9.756, 17.894], [8.7, 8.985, 19.883], [4.975, 10.156, 18.039], [1.637, 2.44, 23.44], [8.876, 10.199, 18.06], [5.137, 5.254, 23.484], [3.536, 2.372, 19.318], [5.488, 6.551, 18.715], [1.777, 9.92, 16.065], [1.637, 3.81, 21.965], [-0.111, 7.652, 21.474], [3.39, 7.653, 21.474], [1.642, 10.498, 23.485], [9.88, 4.434, 14.621], [8.642, 7.693, 23.432], [8.343, 1.354, 19.035], [0.518, 5.815, 18.497], [-0.111, 2.4, 21.483], [3.108, 5.816, 18.224], [-0.246, 8.644, 17.74], [8.637, 3.812, 21.964], [3.563, 7.429, 19.303], [3.386, 2.401, 21.482], [5.142, 9.064, 21.956], [8.671, 3.684, 19.907], [3.392, 1.147, 23.065], [3.394, 10.18, 21.671], [5.434, 1.336, 19.059], [6.906, 2.766, 19.314], [-0.111, 4.927, 21.672], [6.841, 0.803, 15.014], [3.075, 11.091, 18.57], [0.204, 10.498, 11.997], [5.394, 0.672, 11.556], [-0.221, 8.89, 14.765], [8.0, 7.448, 14.006], [5.14, 5.244, 15.754], [9.222, 5.762, 12.222], [7.862, 2.864, 15.124], [1.688, 8.395, 19.695], [8.384, 6.004, 16.33], [3.022, 1.33, 14.75], [6.201, 3.979, 14.267], [3.515, 7.692, 15.003]]}, "run_times": ["melt and quench of 2 cells with the learned potential PET-MAD, 64 runs (158 atoms): 3,027 to 5,849 s each on 4 vCPUs (AMD EPYC).", "r²SCAN relaxation, 123 runs (158 atoms): 144 to 1,060 s each on 16 vCPUs (AMD EPYC, Intel Xeon).", "HSE06 single point, 4 runs (158 atoms): 428 to 952 s each on 16 vCPUs (AMD EPYC, Intel Xeon)."]}